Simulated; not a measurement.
{"formula": "TiNb3O6", "space_group": "R-3", "property": "point defect", "of": {"defect": "Ti vacancy"}, "method": {"name": "HSE06 supercell at one k-point, with the atoms held where r²SCAN left them after a search in PBEsol, and corrected for its size", "program": "VASP 6.6.1, with our DFT code for the band gap and the permittivities, and pydefect 0.10.1 for the correction", "known_error": "This sort of defect wasn't checked systematically, but donors' levels deeper than 0.1 eV were 0.3 eV from measured ones on average, and anion vacancies' 0.5 eV."}, "notes": ["Charges from +2 to −4 were calculated, in a supercell of 80 atoms whose images lie 10.3 Å apart. There, at one mean-value k-point, away from Γ, VASP relaxed 18 defect structures with PBEsol, and then, with r²SCAN, the best at each charge that the defect held. A relaxation stops, often at its first step in the second functional, once it is predicted to gain under 4 meV more in the first or 8 meV in the second, and that gain is counted. One that runs out of steps may have up to 50 meV left. The size correction (after Kumagai and Oba) uses a static permittivity of 17 to 25 by axis."], "caution": "Some of these results are doubtful; see the notes after them.", "structure": {"cell": {"a": 7.924, "c": 14.418}, "sites": [["Ti", "6c", 0, 0, 0.2264], ["Nb", "18f", 0.0215, 0.2172, 0.4222], ["O", "18f", 0.0273, 0.2068, 0.6731], ["O", "18f", 0.0759, 0.237, 0.1664]], "relaxed_in": "r²SCAN", "starting_structure": "a calculated one from the Materials Project"}, "values": {"host_band_gap_eV": 1.36, "stable_charges": null, "transition_levels": [{"charges": "+2/0", "above_valence_band_eV": null, "below_conduction_band_eV": null}, {"charges": "0/-4", "above_valence_band_eV": null, "below_conduction_band_eV": null}]}, "ground_state": {"method": "r²SCAN", "program": "our DFT code", "energy_above_hull_meV_per_atom": 0, "magnetic_order": "none"}, "notes_on_the_results": {"notes": ["VASP then ran HSE06 on three of the defect's structures and on the perfect cell, with the atoms held. Those are the states that were stable in r²SCAN or might become so, and the hybrid hasn't tested any other charge. The valence-band top is the perfect cell's highest level, moved by r²SCAN's step from its k-point to the true top, and the gap of 1.4 eV is HSE06's by our DFT code.", "As the Fermi level rises through the gap, the defect's charge seems to go from +2 to 0, then −4. (+2/0) isn't settled: at a charge of +1, its electron might trap itself in so polar a crystal, and no distortion that would trap it was calculated. Whatever that state's energy, the charges +2 and 0 cross 0.41 eV above the valence-band top and 0.95 eV below the conduction-band bottom. The charge of 0 may not be stable at all, since the state at a charge of +1 may lie lower. (0/−4) isn't settled: at a charge of −1, a further hole may well be held like the one before it, but this method can't show by how much. The charge of 0 may not be stable at all, since the state at a charge of −3 may lie lower.", "Counting from the valence-band top, the study from r²SCAN's energies, in the same gap, has (+2/0) unsettled at 0.37 eV; (0/−4) unsettled at 0.58 eV. Not all of that study's levels are settled.", "At a charge of 0, its 6 nearest O (at first 1.87 to 2.12 Å away) move by 0.1 to 0.3 Å outwards. At a charge of +2, its 6 nearest O (at first 1.87 to 2.12 Å away) move by up to 0.4 Å outwards. At a charge of −4, its 6 nearest O (at first 1.87 to 2.12 Å away) move about 0.2 Å outwards.", "At a charge of 0, HSE06 leaves a force of 0.9 eV/Å, net of any in the perfect cell, on an atom, so that state might gain up to some tenths of an eV by relaxing.", "These further numbers aren't settled. By HSE06's own states, at +2, 0 and −4, (0/−4) lies 0.55 eV above the valence-band top.", "The study in r²SCAN has these doubts, which the hybrid hasn't tested. Two or more of the vacancy's holes can bond the anions around it in many ways, and the search began from few of those. In our tests on cations' vacancies a wider one lowered some states by over 1 eV, and changed the stable charges of 25 of 38, mostly by adding a positive one low in the gap. So at the charges that hold that many holes the energy may be too high, and a stable charge or a level may be missing or wrong.", "The remaining notes are on the crystal's structure and ground state.", "At its size, the gap in r²SCAN is typically 20 to 40% too narrow, by our tests, and can be under half the real one."]}, "run_times": {"this_property": ["Our DFT code, r²SCAN single point (20 atoms, 50 k-points): 8 s on 4 vCPUs (AMD EPYC).", "Our DFT code, HSE06 single point (20 atoms, 4×4×4 k-mesh): 51 s on 16 vCPUs (AMD EPYC).", "Our DFT code, r²SCAN single point with band energies (20 atoms, 80 k-points, bands at 4 k-points): 9 s on 4 vCPUs (AMD EPYC).", "Our DFT code, r²SCAN DFPT Γ-point phonons, permittivity and Born charges with their ground state (20 atoms, 80 k-points, 80-point k-mesh for the density and further k-points of its own for the field's response): 44 s on 16 vCPUs (AMD EPYC).", "pydefect, finite-size charge corrections, 19 runs: 2 to 3 s each on 4 vCPUs, summing to 44 s.", "Its runs, timed or not, include those on the perfect crystal, and the semilocal search for the defect's structures."]}}